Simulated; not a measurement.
{"formula": "Sr3Ru2O9", "space_group": "P-1", "property": "magnetic ground state among collinear orders", "method": {"name": "r²SCAN", "program": "dft", "known_error": "On insulators without a U in our tests, it told rightly whether a magnet has a net moment or is an antiferromagnet in 124 of 135, missed measured ordered moments by 0.4 μB on average, and gave an order to 9 of 22 that really have none. Its competing phases and elements may have used any of our builds. Put on one zero, their energies agreed within 0.13 meV per atom in nine of ten, but about one magnetic run in fifty ended in another state."}, "notes": ["The moments are spins alone, and a site's is that within a sphere whose radius is about 0.4 of its atom's shortest bond. That holds only a third to three quarters of a 4d or 5d ion's spin.", "A label such as Ru1 counts that element's sites, in the structure's order."], "caution": "Some of these results are doubtful; see the notes after them.", "values": {"magnetic_order": "ferrimagnetic", "kind_of_order_is_decided_in_this_method": false, "net_moment_μB_per_formula_unit": 2.0, "magnetisation_T": 0.12, "site_moments_μB": {"Ru1": -0.86, "Ru2": 0.89, "Ru4": 0.86, "Ru3": 0.91, "O17": 0.04, "O8": 0.14, "O7": 0.16, "O16": 0.25, "O18": 0.25, "O13": 0.12, "O14": 0.08, "O1": -0.1, "O2": 0.13, "O9": -0.26, "O10": 0.09, "O6": 0.29, "O3": -0.09}, "list_of_orders_from_another_structure_or_filling": [{"order": "parallel spins", "energy_meV_per_magnetic_atom": 0}, {"order": "spins opposed in none of the Ru–Ru pairs at 2.82 Å, none at 3.90 Å and 2/3 at 5.58 Å", "energy_meV_per_magnetic_atom": 16.7}, {"order": "spins opposed in half of the Ru–Ru pairs at 2.82 Å, none at 3.90 Å and all at 5.58 Å", "energy_meV_per_magnetic_atom": 28}, {"order": "spins opposed in all of the Ru–Ru pairs at 2.82 Å, none at 3.90 Å and 2/3 at 5.58 Å", "energy_meV_per_magnetic_atom": 33}]}, "structure": {"cell": {"a": 6.968, "b": 8.149, "c": 14.132, "alpha": 80.15, "beta": 85.49, "gamma": 80.95}, "sites": [["Sr", "2i", 0.0997, 0.2649, 0.1967], ["Sr", "2i", 0.1133, 0.2474, 0.6919], ["Sr", "2i", 0.2527, 0.017, 0.4412], ["Sr", "2i", 0.259, 0.0308, 0.943], ["Sr", "2i", 0.386, 0.5118, 0.3785], ["Sr", "2i", 0.3939, 0.5065, 0.8784], ["Ru", "2i", 0.1411, 0.6515, 0.5816], ["Ru", "2i", 0.143, 0.6554, 0.0782], ["Ru", "2i", 0.3421, 0.8416, 0.1836], ["Ru", "2i", 0.3464, 0.8435, 0.6823], ["O", "2i", 0.0325, 0.7467, 0.472], ["O", "2i", 0.0386, 0.7654, 0.969], ["O", "2i", 0.0399, 0.4487, 0.3424], ["O", "2i", 0.0597, 0.8574, 0.1423], ["O", "2i", 0.0637, 0.8703, 0.6387], ["O", "2i", 0.0681, 0.4418, 0.8677], ["O", "2i", 0.2599, 0.8525, 0.3063], ["O", "2i", 0.2654, 0.8806, 0.8001], ["O", "2i", 0.2767, 0.4479, 0.5521], ["O", "2i", 0.283, 0.4567, 0.0572], ["O", "2i", 0.2901, 0.6061, 0.2044], ["O", "2i", 0.2982, 0.6108, 0.7082], ["O", "2i", 0.3594, 0.0481, 0.1173], ["O", "2i", 0.3768, 0.0404, 0.606], ["O", "2i", 0.3815, 0.7508, 0.5499], ["O", "2i", 0.3882, 0.2232, 0.3005], ["O", "2i", 0.3917, 0.7665, 0.0485], ["O", "2i", 0.3964, 0.2241, 0.7948]], "relaxed_in": "r²SCAN", "starting_structure": "a calculated one from the Alexandria database"}, "ground_state": {"method": "r²SCAN", "program": "dft", "energy_above_hull_meV_per_atom": 18}, "notes_on_the_results": {"notes": ["By their coarse meshes of k-points, the list's energies can be several meV off.", "The runs in the list of orders had another structure, spin state or filling of the orbitals than the ground state, so their energies don't measure the coupling of its spins.", "The crystal's relaxation began in space group R-3c with 28 atoms in the primitive cell, and didn't keep that symmetry.", "The magnetic order is undecided, since the orders that were compared may have ended in different structures or states. The values are for the one that ends lowest. Spins are parallel out to 2.86 Å, and opposed in all of the Ru1–Ru4 pairs at 2.88 Å.", "This is the lowest state found from 24 collinear starts. The list's distances and energies, per Ru, are from rougher runs with fewer k-points, on the structure to which parallel spins first relaxed. The order that ends lowest has half at 2.82 Å, none at 3.90 Å and 1/6 at 5.58 Å opposed. With the two compared states relaxed and with the full k-points, this state lies 8.1 meV per Ru below parallel spins. The list leaves out further states, from +50 up.", "Parallel spins gain 49 meV per Ru on leaving the crystal's symmetry, under which the electrons share a degenerate level's orbitals equally. That comes from filling some of those orbitals rather than others, together with the distortion, and mostly from the filling if the atoms hardly move. The comparison of the orders allows for it.", "Without a U, the gap in r²SCAN of a compound with moments on an open d shell can be several times too narrow.", "The ground state leaves out spin–orbit coupling, which is strong on Ru, and can change or remove the moments, and with them the order and any gap."]}}